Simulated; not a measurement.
{"formula": "BiZnO2F", "space_group": "P4mm", "property": "refractive index and optical absorption", "method": {"name": "r²SCAN with spin–orbit coupling, by independent particles, with the shift that would give HSE06's gap without the coupling, and without excitons, local fields or phonons", "program": "dft", "known_error": "In our tests it missed 15 measured gaps of compounds of Tl, Pb or Bi by 0.4 eV on average, mostly too low, and eight refractive indices were 4% too high."}, "notes": ["Each transition is smeared by 0.1 eV, which limits how well an onset is placed.", "Local fields would lower the index and the absorption most for light polarised perpendicular to its layers. In our tests on four layered semiconductors, that index less the one within the layers was 0.2 to 0.6 too high, so a large birefringence may be half the real one, and a small one many times too small or of the wrong sign.", "The remaining notes are on the crystal's structure and ground state.", "The gap of an oxide of Zn, Cd, In or tetravalent Sn in r²SCAN is often half the real one.", "With spin–orbit coupling a gap in r²SCAN is usually too narrow, so it needn't be nearer the real one than the gap without."], "caution": "Some of these results are doubtful; see the notes after them.", "values": {"refractive_index_at_long_wavelengths": 2.03, "electronic_permittivity": 4.1, "refractive_index_at_589_nm": 2.09, "refractive_index_at_589_nm_by_polarisation": {"across c": 2.15, "along c": 1.97}, "birefringence_at_long_wavelengths": 0.163, "birefringence_at_589_nm": 0.183, "abbe_number": null, "onset_of_direct_absorption_at_1_per_μm_eV": 3.59, "onset_above_band_gap_eV": 1.19, "onset_of_direct_absorption_at_10_per_μm_eV": 4.35, "direct_absorption_at_589_nm_per_μm": 0, "efficiency_of_an_ideal_solar_cell_0.5_μm_thick_by_direct_absorption_percent": 0.5}, "structure": {"cell": {"a": 3.823, "c": 4.951}, "sites": [["Bi", "1a", 0, 0, 0], ["Zn", "1b", 0.5, 0.5, 0.3766], ["O", "2c", 0.5, 0, 0.2331], ["F", "1b", 0.5, 0.5, 0.7693]], "relaxed_in": "r²SCAN", "starting_structure": "a calculated one from the Open Quantum Materials Database"}, "ground_state": {"method": "r²SCAN", "program": "dft", "energy_above_hull_meV_per_atom": 27, "magnetic_order": "none"}, "notes_on_the_results": {"notes": ["Every transition is moved up by 0.92 eV, which without the coupling would make the least direct gap 3.87 eV, as in HSE06. The coupling narrows r²SCAN's least direct gap by 0.28 eV, to 2.67 eV, which the shift makes 3.59 eV. It narrows r²SCAN's band gap by 0.20 eV, and the same change turns the 2.60 eV in HSE06 into 2.40 eV.", "The polarisations' onsets lie close together: their spread, from where one reaches 1 per μm to where all do, is 0.02 eV.", "Up to 11 eV, the mean ε₂, smoothed by 0.1 eV, has peaks of 3.7 at 5.6 eV, 5.7 at 7.1 eV and 4.9 at 8.5 eV.", "The mean index rises by 0.0515 from 656 to 486 nm, for an Abbe number of 21.1, which doesn't count, since with phonons the crystal would absorb some of that light across its indirect gap.", "Sunlight (AM1.5G) offers 7.4 mA/cm² above the band gap of 2.40 eV, of which a film 500 nm thick on a mirror, with no reflection at its front, absorbs 0.3 by direct transitions. With only the radiative loss of a perfect absorber with that gap, a film's efficiency would be 0.5%. With so indirect a gap a real film also absorbs with a phonon's help, as silicon does, and could be far more efficient.", "Without the coupling, by the same functional and shift, absorption would reach 1 per μm at 3.90 eV, which is 1.30 eV above its band gap of 2.60 eV; the spread between polarisations would be 0.11 eV; the index at 589 nm would be 2.05; the Abbe number would be 25.7; a film's efficiency would be 0.1%."]}, "run_times": {"this_property": ["r²SCAN single point, 2 runs (5 atoms): 6 s (150 k-points) and 7 s (490 k-points) on 4 vCPUs (AMD EPYC).", "HSE06 single point with band energies (5 atoms, 180 k-points, bands at 2 k-points): 12 s on 16 vCPUs (AMD EPYC).", "r²SCAN+SOC single point with band energies (5 atoms, 150 k-points, with a search for the band edges over many further k-points): 6 s on 16 vCPUs (AMD EPYC).", "r²SCAN+SOC single point with independent-particle optics (5 atoms, 216 k-points, 46,656-point k-mesh for the optics, 80 bands): 5.4 min on 16 vCPUs (AMD EPYC).", "r²SCAN single point with independent-particle optics (5 atoms, 216 k-points, 46,656-point k-mesh for the optics, 40 bands): 57 s on 16 vCPUs (AMD EPYC).", "r²SCAN single point with independent-particle optics (5 atoms, 200 k-points, 100-point k-mesh for the optics, 40 bands, k·p interpolation between the k-points): 18 s on 4 vCPUs (AMD EPYC).", "Together these used 1.8 vCPU-hours."]}}